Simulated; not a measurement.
{"film": "amorphous In–Ga–Zn oxide (In:Ga:Zn = 3:2:1)", "defect": "an oxygen vacancy", "method": "Plane-wave PAW DFT in VASP 6.6.1, with the potentials In_d, Ga_d_GW, Zn, O and H, at 450 eV, in a periodic amorphous cell of about 72 metal atoms, made self-consistent at the one k-point (¼, ¼, ¼). Each run begins with a rough one in PBEsol, which in a charged cell gives a BRMIX warning, as it starts from neutral atoms. Every run is a single point at a structure that r²SCAN relaxed in our DFT code, in a cell that a learned potential had quenched. A defect's structure is a minimum from a search about one site. It needn't be the lowest there, nor its charge the stable one. The cell has one defect for about 100 O, and a uniform background cancels any charge. Its O are matched to the perfect film's by the least movement, which also names any vacant site, and a distance from the defect is from the nearest of that site and its H. r²SCAN and LAK are meta-GGAs, and HSE06 is a screened hybrid. A quadrupole coupling, as NMR sees it, is C_Q = eQV_zz/h, where V_zz is the largest principal value in size of the electric field gradient at the nucleus, with the atoms at rest and no spin. η is that tensor's asymmetry, from 0 to 1, and near 1 the sign of C_Q means little. Q is 2.85783 for ²H, −25.58 for ¹⁷O, 772 for ¹¹⁵In, 107 for ⁷¹Ga and 122 for ⁶⁷Zn, in mb (Pyykkö, Mol. Phys. 116, 1328, 2018), the last good to 8%. The cores are frozen, so their polarisation is left out. The atoms described are any H, any hydroxyl's O, the nearest metal to any H on metal and, where electrons are trapped, the nearby metal or pair of metals whose spheres gain most s electrons in r²SCAN. Beside an H, those must also match the metals that hold the electrons in our DFT code. If that leaves no O or no metal, the most changed one is added, which is that within 4 Å whose 1s level the defect moves most, up or down. In, Ga and Zn count as bonded to O within 2.65, 2.35 and 2.5 Å, and to H within 2.45, 2.2 and 2.25, and H to O within 1.3.", "film's_making": "The film is modelled by 8 cubic, periodic and stoichiometric cells of 174 atoms, with no surface and no hydrogen of their own. A learned potential cooled each from a melt, at 10 K/ps from 1,900 to 700 K, at no pressure. r²SCAN relaxed the cells to zero pressure, though a cube keeps a shear stress of about 1 GPa, and aged them: it put a vacancy (neutral, and +2) or a proton at each O, or a hydride beside each metal atom, relaxed, undid that and relaxed again, and kept any form that was over 0.04 eV lower with no O–O or metal–metal bond. A wider search can still find lower ones. A sputtered or ALD film isn't made so, and its structure may differ.", "known_errors": "Against PySCF's r²SCAN with all electrons in 11 small molecules, the gradients at In, Ga and Zn were on average 10 to 12% too small with the usual potentials, and 2 to 4% with semicore ones, which free the next s and p shells. With either they were about 4% too small at O, and 3% too large at H. In four cells of amorphous InGaZnO₄, semicore potentials raised In's by 10%, Ga's by 9% and Zn's by 4%. No value here is corrected for that. In five defects' cells with the usual potentials, a cutoff of 600 eV or four k-points moved an element's in r²SCAN by under 1% on average. No larger cell was tried, and no second code has repeated a film.", "lab_check": "Against seven measured couplings of Zn, Ga and O in crystalline oxides and hydroxides, r²SCAN's median miss was 20%, which misses our bar of 15%, LAK's 20% and HSE06's 18%. r²SCAN's were 20 to 26% too small at three Ga, 43% at the one Zn, and up to 17% too large at three O. With semicore potentials, which we tried afterwards, its median miss was 18%. We found none at In or H, or in a film.", "series": "Quadrupole couplings: oxygen vacancies in amorphous In–Ga–Zn oxide (In:Ga:Zn = 3:2:1)", "cell": {"name": "cell 5, site 117", "atoms_with_no_defect": "In36 Ga24 Zn12 O102", "side_Å": 12.98, "film's_density_g/cm³": 6.15}, "charge": "0", "metals_about_the_vacant_site_in_the_perfect_film": "In2GaZn", "atoms_within_4_Å_of_the_defect_or_described_below,_by_their_numbers_in_this_cell,_xyz_in_Å": "the vacant site: 0.00 0.00 0.00; In 35: 1.40 0.84 -0.47; Ga 47: -0.66 -1.58 -0.45; Zn 70: -1.55 1.21 -1.08; O 101: -0.15 2.31 -0.04; In 0: -0.72 -0.56 2.26; O 113: 0.47 -2.19 1.08; O 85: -2.08 -1.33 0.85; O 83: -1.73 -0.56 -1.91; O 147: 2.99 -0.29 0.40; O 76: 1.11 -0.14 2.97; O 105: 0.88 0.33 -3.08; In 5: 2.30 -1.49 1.93; O 171: -3.02 1.61 0.11; O 102: -2.26 0.88 2.58; O 91: -1.06 -3.22 -1.19; Ga 43: -0.76 -0.45 -3.54; In 34: -1.94 2.75 1.51; O 145: 2.75 2.19 -1.40; O 133: -1.32 2.39 -2.64; O 172: 1.50 -2.61 -2.31; Ga 45: -3.54 0.03 1.39; O 162: 2.16 2.41 2.21; Ga 37: 2.10 -1.11 -3.20", "about_this_form": ["In r²SCAN this form's highest filled level lies 0.3 to 0.7 eV under the conduction edge. "], "nuclei": [{"nucleus": "¹⁷O of atom 162", "is": "the most changed O within 4 Å", "neighbours_(and_how_many_O_each_metal_has)": "Ga at 1.79 Å (4 O), Zn at 1.99 Å (5 O), In at 2.17 Å (6 O)", "from_the_defect_Å": 3.92, "in_the_perfect_film": "Ga at 1.83 Å (4 O), Zn at 2.13 Å (6 O), In at 2.23 Å (5 O), In at 2.29 Å (6 O)", "moved_from_there_Å": 0.12, "in_the_perfect_film_in_r²SCAN": {"C_Q_MHz": -3.89, "η": 0.29}, "C_Q_MHz": {"r²SCAN": 4.17, "LAK": 3.94, "HSE06": 4.29}, "η": {"r²SCAN": 0.93, "LAK": 0.97, "HSE06": 0.89}}, {"nucleus": "¹¹⁵In of atom 35", "is": "a metal with a share of the trapped electrons", "neighbours": "O at 2.13, 2.13 and 2.18 Å; nearest metal Zn at 3.04 Å", "from_the_defect_Å": 1.7, "in_the_perfect_film": "O at 2.08, 2.11, 2.13, 2.17 and 2.23 Å; nearest metal Zn at 3.10 Å", "moved_from_there_Å": 0.88, "s_electrons_gained_in_r²SCAN": 0.14, "in_the_perfect_film_in_r²SCAN": {"C_Q_MHz": 223, "η": 0.96}, "C_Q_MHz": {"r²SCAN": 386, "LAK": 388, "HSE06": 407}, "η": {"r²SCAN": 0.14, "LAK": 0.15, "HSE06": 0.15}}, {"nucleus": "⁷¹Ga of atom 47", "is": "a metal with a share of the trapped electrons", "neighbours": "O at 1.85, 1.94, 2.00 and 2.08 Å; nearest metal In at 2.89 Å", "from_the_defect_Å": 1.77, "in_the_perfect_film": "O at 1.83, 1.90, 1.94, 2.02 and 2.08 Å; nearest metal In at 2.80 Å", "moved_from_there_Å": 0.16, "s_electrons_gained_in_r²SCAN": 0.06, "in_the_perfect_film_in_r²SCAN": {"C_Q_MHz": -28.6, "η": 0.32}, "C_Q_MHz": {"r²SCAN": -15.4, "LAK": -16.1, "HSE06": -15.9}, "η": {"r²SCAN": 0.52, "LAK": 0.46, "HSE06": 0.51}}], "other_atoms_within_4_Å": {"columns": "the atom (and its neighbours), its distance from the defect in Å, C_Q in MHz in the perfect film in r²SCAN, the same here in r²SCAN, LAK and HSE06, and η here in r²SCAN", "rows": ["Zn 70 (4 O, was 5 O) 2.24 -12.2 21.1 21.3 21.1 0.24", "O 101 (In3Zn2) 2.32 -2.88 -1.74 -1.56 -1.82 0.91", "In 0 (5 O, was 6 O) 2.43 -209 -263 -261 -279 0.43", "O 113 (In3Ga) 2.49 3.13 2.91 2.61 3.04 0.79", "O 85 (In2Ga2) 2.61 -2.22 -2.04 -1.92 -2.09 0.63", "O 83 (InGa2Zn) 2.64 2.83 1.89 1.78 1.97 0.22", "O 147 (In3) 3.03 4.70 4.99 4.52 5.27 0.22", "O 76 (In3) 3.18 5.29 5.86 5.45 6.14 0.50", "O 105 (Ga2Zn) 3.22 5.71 4.68 4.44 4.97 0.30", "In 5 (4 O) 3.36 -241 -238 -233 -252 0.94", "O 171 (In2GaZn) 3.42 -1.95 1.52 1.37 1.62 0.73", "O 102 (In2GaZn) 3.54 2.80 2.67 2.56 2.73 0.18", "O 91 (Ga2Zn) 3.59 5.74 5.51 5.17 5.73 0.12", "Ga 43 (4 O) 3.65 7.2 9.2 9.1 9.6 0.62", "In 34 (6 O) 3.69 283 268 265 278 0.41", "O 145 (In2Ga) 3.78 4.34 4.85 4.45 5.13 0.61", "O 133 (In2Zn2) 3.80 -1.81 -1.73 -1.62 -1.81 0.67", "O 172 (InGa2) 3.80 -3.88 -4.02 3.83 4.23 1.00", "Ga 45 (6 O) 3.80 16.0 14.6 14.8 15.1 0.75", "Ga 37 (4 O) 3.99 15.1 11.2 11.2 11.8 0.55"]}, "run_times": ["r²SCAN ground state, with core levels and field gradients, in VASP, 2 runs (173 to 174 atoms): 596 to 725 s each on 16 vCPUs (Intel Xeon).", "LAK ground state, with core levels and field gradients, in VASP (173 atoms): 824 s on 16 vCPUs (AMD EPYC).", "HSE06 ground state, with core levels and field gradients, in VASP (173 atoms): 4,333 s on 16 vCPUs (AMD EPYC)."]}